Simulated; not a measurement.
{"reaction": "[NbMe5]2 → 2 NbMe5", "what": "Splitting the dimer of pentamethylniobium, in the gas", "ligands": {"Me": "methyl"}, "about": "Each species is calculated as one uncharged molecule in vacuum, in its lowest form found, whatever its form in a real solid, liquid or vapour. Molecules are chosen to fill series, and some have never been made.", "series": ["Splitting the dimer of MMe5, in the gas", "Splitting the dimer of NbZ5, in the gas"], "method": {"program": "The DFT code, in Gaussian basis sets, with all electrons and scalar relativity (X2C).", "structures": "Shapes, conformers and spins were searched with the learned potential OrbMol-v2. The lowest few of each spin were then relaxed in PBE0-D3(BJ), which also gave the harmonic vibrations. That used x2c-TZVPPall on C and H, and the energies' basis on other atoms.", "energies": "Single points on those structures, each with a search for lower electronic states, in x2c-TZVPPall (quadruple zeta from K on) with added diffuse functions, and with no counterpoise correction. Open shells are unrestricted, and so is a singlet where that lowers it. Each species has the spin that is lowest in ωB97M-V, which is the main method. ωB97M(2) is a double hybrid.", "CCSD(T)": "On restricted Hartree–Fock orbitals, in x2c-TZVPPall, plus MP2's change on going to x2c-QZVPPall with added diffuse functions. Hf to Hg instead have cc-pwCVTZ-PP and cc-pwCVQZ-PP, with core potentials. The valence is correlated, with any shells just under it, and the rest is frozen. It isn't extrapolated to a complete basis.", "thermal_terms": "An ideal gas at 1 bar, of rigid rotors with PBE0-D3(BJ)'s unscaled harmonic vibrations. The entropy of modes under about 100 cm⁻¹ is damped by Grimme's formula. Only one conformer counts, so entropies and free energies of floppy molecules are rough. All the methods share these terms, and the spin–orbit shift.", "charges_and_bond_orders": "Intrinsic charges and spin populations come from the DFT code's own form of intrinsic atomic orbitals, and bond orders are Wiberg–Mayer indices in similar orbitals.", "spin_orbit_coupling": "Its shift is that of self-consistent two-component PBE0, in a triple-zeta basis with spin–orbit core potentials on heavy atoms. A light degenerate radical has its first-order lowering instead, and a free F, Cl or Br atom has its hydride's shift plus that lowering (an atom's from the DFT code's built-in PBE atom)."}, "check_against_measurements": "This reaction counts as unchecked, as the check had too few cases like it. On 20 measured enthalpies of splitting dimers (halides of Li, Na, K, Al, Ga, In, Sn and Fe, and Al2Me6), ωB97M-V is off by a mean of 5 kJ/mol (3.1%), and passes the marks that were set beforehand.", "check_of_the_search": "Of 139 random reactions that were searched again, with 2.5 times the effort and other random starts, 0 of 263 species and 2 of 32 saddles came out over 4 kJ/mol lower. The largest fall in a barrier was 41 kJ/mol (13%). The reaction enthalpies moved by a mean of 0.1 kJ/mol (0.04%). That leaves out 1 whose repeat hadn't ended.", "products_less_reactants": {"enthalpy_at_298_K_kJ_per_mol": {"ωB97M-V": 12.9, "PBE0-D3(BJ)": 14.6, "r²SCAN-D4": 9.8, "ωB97M(2)": 12.1, "CCSD(T)": 15.1}, "agreement": "The 5 values agree on its sign. They span 5 kJ/mol, or 41% of ωB97M-V's.", "its_parts_kJ_per_mol": {"ωB97M-V electronic energy": 18.3, "spin–orbit shift": 0.0, "PBE0-D3(BJ) zero-point energy": -2.5, "heating to 298 K": -2.9}, "PBE0-D3(BJ)_entropy_at_298_K_J_per_mol_K": 155, "ωB97M-V_Gibbs_energy_at_1_bar_kJ_per_mol": {"298 K": -33, "500 K": -69, "700 K": -104}, "D3(BJ)_dispersion's_part_of_PBE0's_value_kJ_per_mol": 21.4}, "ceilings_on_the_rate": {"method": "A rough ceiling, as no path was searched: the equilibrium constant, times the rate at which the two products would rejoin if every collision of hard spheres 5 Å across did so, and at most kT/h. A barrier to rejoining, a change of spin or the need to line up makes the real rate lower, perhaps by powers of ten. It's the forward rate alone, in the high-pressure limit, so a small molecule at a reactor's pressure can be far slower, and a surface far faster. The rates aren't checked against measurements, and an error of 10 kJ/mol changes one 8-fold at 300 °C. The methods share their entropies, whose error can be tenfold too, and isn't in the spread.", "200 °C": "In every method it's at the cap that kT/h sets, 10^13.0 per s, so the energies don't limit it.", "300 °C": "In every method it's at the cap that kT/h sets, 10^13.1 per s, so the energies don't limit it.", "400 °C": "In every method it's at the cap that kT/h sets, 10^13.1 per s, so the energies don't limit it."}, "species": [{"species": "[NbMe5]2", "name": "pentamethylniobium dimer", "formula": "C10H30Nb2", "spin": "singlet", "starts_relaxed": {"by the learned potential": 40, "by DFT, until clearly higher": 3}, "in_PBE0-D3(BJ)": {"bonds_to_the_centre": [{"ligand": "Me", "count": 2, "distances_Å": {"Nb–C": 2.142}, "bond_order": 0.91, "relaxed_force_constant_N_per_m": 209, "ligand's_intrinsic_charge_e": -0.34}, {"ligand": "Me", "count": 8, "distances_Å": {"Nb–C": 2.163}, "bond_order": 0.9, "relaxed_force_constant_N_per_m": 178, "ligand's_intrinsic_charge_e": -0.28}], "angles_degrees": {"C–Nb–C": [81, 113, 114, 133, 134]}, "distance_between_the_centres_Å": 5.711, "bond_order_between_the_centres": 0.0, "centre's_charge_e": {"intrinsic": 1.46, "Bader": 2.15}, "dipole_moment_D": 0.01, "highest_filled_level_eV": -7.07, "orbital_gap_eV": 5.3, "zero_point_energy_kJ_per_mol": 920.4, "entropy_at_298_K_J_per_mol_K": 745, "strongest_harmonic_infrared_bands_[cm⁻¹,km/mol]": [[496, 133], [529, 128], [577, 85], [654, 82], [3098, 137]], "atoms_Å": "Nb 0.000 0.000 0.000; C 2.060 -0.582 -0.070; H 2.436 -0.821 0.932; H 2.193 -1.468 -0.702; H 2.680 0.223 -0.481; C -1.012 -0.227 -1.898; H -0.393 0.294 -2.640; H -1.056 -1.285 -2.172; H -2.019 0.190 -1.941; C -1.318 -1.635 0.515; H -1.088 -1.980 1.527; H -2.382 -1.403 0.457; H -1.106 -2.452 -0.184; C -0.327 2.085 -0.471; H -0.001 2.273 -1.499; H -1.355 2.431 -0.360; H 0.311 2.668 0.203; C -0.636 0.691 1.947; H -1.694 0.942 2.032; H -0.045 1.575 2.210; H -0.409 -0.100 2.671; Nb -5.669 -0.420 0.555; C -7.728 0.162 0.617; H -8.117 0.335 -0.393; H -7.853 1.088 1.191; H -8.344 -0.613 1.088; C -4.662 -0.185 2.455; H -5.284 -0.700 3.198; H -4.614 0.875 2.725; H -3.657 -0.605 2.501; C -4.347 1.211 0.037; H -4.570 1.549 -0.979; H -3.283 0.981 0.104; H -4.564 2.033 0.729; C -5.346 -2.503 1.038; H -5.673 -2.685 2.067; H -4.318 -2.852 0.930; H -5.985 -3.087 0.366; C -5.029 -1.123 -1.388; H -3.970 -1.373 -1.468; H -5.618 -2.008 -1.648; H -5.254 -0.335 -2.116"}}, {"species": "NbMe5", "name": "pentamethylniobium", "formula": "C5H15Nb", "spin": "singlet", "starts_relaxed": {"by the learned potential": 16, "by DFT, until clearly higher": 1}, "in_PBE0-D3(BJ)": {"bonds_to_the_centre": [{"ligand": "Me", "count": 4, "distances_Å": {"Nb–C": 2.163}, "bond_order": 0.9, "relaxed_force_constant_N_per_m": 179, "ligand's_intrinsic_charge_e": -0.28}, {"ligand": "Me", "count": 1, "distances_Å": {"Nb–C": 2.141}, "bond_order": 0.91, "relaxed_force_constant_N_per_m": 210, "ligand's_intrinsic_charge_e": -0.34}], "angles_degrees": {"C–Nb–C": [81, 113, 114, 133]}, "centre's_charge_e": {"intrinsic": 1.47, "Bader": 2.15}, "dipole_moment_D": 1.15, "highest_filled_level_eV": -7.17, "orbital_gap_eV": 5.36, "zero_point_energy_kJ_per_mol": 459.0, "entropy_at_298_K_J_per_mol_K": 450, "strongest_harmonic_infrared_bands_[cm⁻¹,km/mol]": [[497, 64], [529, 75], [578, 48], [654, 45], [3098, 80]], "atoms_Å": "Nb 0.000 0.000 0.000; C 0.203 1.334 1.691; H 1.205 1.740 1.840; H -0.104 0.811 2.602; H -0.487 2.169 1.525; C -2.019 -0.625 -0.343; H -2.050 -1.587 -0.868; H -2.559 0.109 -0.952; H -2.558 -0.740 0.605; C 0.541 1.809 -1.055; H 0.325 1.642 -2.117; H -0.087 2.634 -0.703; H 1.588 2.100 -0.958; C 1.414 -0.840 -1.405; H 2.459 -0.597 -1.208; H 1.300 -1.930 -1.376; H 1.157 -0.496 -2.412; C 1.075 -1.313 1.342; H 0.482 -1.392 2.261; H 1.141 -2.308 0.891; H 2.080 -0.982 1.607"}}], "notes_on_the_results": {"remarks": ["The lowest dimer found is a loose pair, with no bonded bridge."]}, "run_times": ["search over shapes, conformers and spins, with the learned potential OrbMol-v2, 2 runs (21 to 42 atoms): 62 to 471 s each on 4 vCPUs (AMD EPYC).", "PBE0-D3(BJ) relaxations and vibrations, in the DFT code (42 atoms): 1,936 s on 16 vCPUs (AMD EPYC).", "single points in four functionals, with PBE0's charges and bond orders, in the DFT code (42 atoms): 395 s on 16 vCPUs (AMD EPYC).", "PBE0-D3(BJ) relaxations and vibrations, in the DFT code (21 atoms): 243 s on 8 vCPUs (AMD EPYC).", "single points in four functionals, with PBE0's charges and bond orders, in the DFT code (21 atoms): 150 s on 8 vCPUs (AMD EPYC).", "PBE0 single points without and with spin–orbit coupling, in the DFT code (42 atoms): 59 s on 16 vCPUs (AMD EPYC).", "CCSD(T) in a triple-zeta basis, and MP2 in a quadruple-zeta one, in the DFT code (42 atoms): 112 s on one H200.", "PBE0 single points without and with spin–orbit coupling, in the DFT code (21 atoms): 11 s on 8 vCPUs (AMD EPYC).", "CCSD(T) in a triple-zeta basis, and MP2 in a quadruple-zeta one, in the DFT code (21 atoms): 451 s on 16 vCPUs (AMD EPYC)."]}